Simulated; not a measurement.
{"formula": "LiAgUTe3", "space_group": "Cmcm", "property": "orbital make-up of the electronic states", "method": {"name": "r²SCAN+rVV10, with Löwdin's projections of the states", "program": "our DFT code", "known_error": "In our tests on 61 crystals, our DFT code and VASP agreed within 0.05 eV on a centre and 1 point on a share nine times in ten, but another choice of orbitals often changes a share by 10 to 60% of itself, and typically moves a centre by 0.1 eV, or by 0.3 for an early metal's d and 0.7 for a metal's p."}, "notes": ["Our DFT code projects the states on free atoms' orbitals, made orthogonal by Löwdin's method, and our own script averages over energy, so counts and shares are approximate.", "A shell's centre is the mean energy of the middle 80% of its filled states, over all its element's atoms, and its marks are the means around their 10% and 90% points. Its count includes its share of the bonds, so a formally empty shell has one too.", "Energies are from the valence-band top, and states are counted down to −12 eV, or −17 for U 6d, Te 5s and Te 5p. A shell may have gaps between its marks, so its centre is a mean and needn't be a level. Weight in a distant band can pull a mark far out, and the centre too.", "In reality the 5f states of U are much changed by spin–orbit coupling and by correlation, which are left out, so their figures are only a rough guide.", "The shares of the highest filled and the lowest empty state are means over any states that are degenerate with them. Those within 0.3 eV can differ, since a flatter band nearby can outweigh that state.", "The rest of the states lies in shells that aren't named, such as most elements' outer s, or in no orbital, as between the atoms. Most metals' empty p shells aren't projected on, so their neighbours' counts and shares take in part of that weight.", "The d shell of U is wide enough to take in part of the neighbours' states, so its weight in the filled states can be too high.", "These states are calculated without spin–orbit coupling, which would split Te 5p.", "The remaining notes are on the crystal's structure and ground state.", "A partly filled 5f shell has several states in r²SCAN, and a calculation can end in one that is up to 0.1 eV per atom above the lowest, with another gap and another ranking of the magnetic orders.", "The ground state's moments on uranium are the spins alone, without the orbital moments that spin–orbit coupling brings. The real moments on uranium, and their order, may be quite different, or they may vanish.", "r²SCAN+rVV10 can choose the wrong magnetic order, or give one to a crystal that really has none."], "caution": "The crystal's structure or ground state is in some doubt; see the notes after the results.", "structure": {"cell": {"a": 4.275, "b": 14.579, "c": 11.294}, "sites": [["Li", "4c", 0, 0.187, 0.25], ["Ag", "4c", 0, 0.5251, 0.25], ["U", "4a", 0, 0, 0], ["Te", "4c", 0, 0.9054, 0.25], ["Te", "8f", 0, 0.3549, 0.5625]], "relaxed_in": "r²SCAN+rVV10", "starting_structure": "a calculated one from the Open Quantum Materials Database"}, "values": {"filled_shells": {"Ag 4d": {"electrons_per_atom": 9.8, "centre_eV": -4.51, "lower_mark_eV": -4.9, "upper_mark_eV": -2.8}, "U 6d": {"electrons_per_atom": 2.5, "centre_eV": null, "lower_mark_eV": null, "upper_mark_eV": -1.0}, "U 5f": {"electrons_per_atom": 3.0, "centre_eV": -0.52, "lower_mark_eV": -1.7, "upper_mark_eV": -0.1}, "Te 5s": {"electrons_per_atom": 1.7, "centre_eV": -10.64, "lower_mark_eV": -11.1, "upper_mark_eV": -7.9}, "Te 5p": {"electrons_per_atom": 4.5, "centre_eV": -2.07, "lower_mark_eV": -4.2, "upper_mark_eV": -0.6}}, "shares_within_0.3_eV_of_the_valence_band_top_percent": {"U 5f": 71, "Te 5p": 24, "U 6d": 2, "Ag 4d": 2, "the rest": 1}, "shares_within_0.3_eV_of_the_conduction_band_bottom_percent": {"U 5f": 78, "Te 5p": 13, "U 6d": 5, "Ag 4d": 1, "Te 5s": 1, "the rest": 2}, "shares_of_the_highest_filled_state_percent": {"U 5f": 62, "Te 5p": 35, "U 6d": 1, "Ag 4d": 1, "the rest": 1}, "shares_of_the_lowest_empty_state_percent": {"U 5f": 88, "U 6d": 5, "Te 5p": 5, "Ag 4d": 1, "the rest": 1}}, "ground_state": {"method": "r²SCAN+rVV10", "program": "our DFT code", "energy_above_hull_meV_per_atom": 66, "magnetic_order": "antiferromagnetic"}, "notes_on_the_results": {"notes": ["Part of U 6d lies far down, among the s bands, which pull its lower mark down to −10.0 eV, and can pull its centre too, which comes out at −3.15 eV, so neither is given as a value.", "The remaining notes are on the crystal's structure and ground state.", "The ground state's band edges weren't searched for again with spin–orbit coupling, so its gap with that may be too wide.", "In r²SCAN+rVV10, a gap as narrow as this crystal's is often half the real one, or less."]}, "run_times": {"this_property": ["Our DFT code, r²SCAN+rVV10 single point with density of states (24 atoms, 48 k-points, 280-point k-mesh for the density of states, spin-polarised): 5.4 min on 16 vCPUs (Intel Xeon)."]}}